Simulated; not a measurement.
{"formula": "Ca2Au7Sn2", "space_group": "C2/m", "property": "electric field gradients and quadrupole couplings", "method": {"name": "r²SCAN", "program": "dft", "known_error": "These runs use's own PAW data, which differ from the ground state's."}, "notes": ["The gradients are for atoms at rest. Vzz is the tensor's principal value of largest size. A coupling is the size of eQVzz/h, for the isotope's tabulated quadrupole moment Q (Stone, IAEA, INDC(NDS)-0833, 2021). A site's number counts its element's sites in the structure's order.", "Spin–orbit coupling is left out, which can move the gradients at and beside Au and Sn. In our tests it moved some heavy elements' by next to nothing, and Bi's in Bi₂Se₃ by over half."], "caution": "Some of these results are doubtful; see the notes after them.", "values": {"sites": {"Ca": {"Vzz_1e21_V_per_m2": 3.33, "asymmetry": 0.37, "isotope": "43Ca", "quadrupole_coupling_size_MHz": 3.29, "highest_NQR_line_MHz": 0.694}, "Au1": {"Vzz_1e21_V_per_m2": 34.8, "asymmetry": 0.26, "Vzz_axis": "at 81° to its shortest bond (to Au)", "isotope": "197Au", "quadrupole_coupling_size_MHz": 461, "highest_NQR_line_MHz": 233}, "Au2": {"Vzz_1e21_V_per_m2": 24.4, "asymmetry": 0.01, "Vzz_axis": "along a", "isotope": "197Au", "quadrupole_coupling_size_MHz": 323, "highest_NQR_line_MHz": 162}, "Au3": {"Vzz_1e21_V_per_m2": -15.7, "asymmetry": 0.37, "Vzz_axis": "towards a neighbouring Au", "isotope": "197Au", "quadrupole_coupling_size_MHz": 207, "highest_NQR_line_MHz": 106}, "Sn": {"Vzz_1e21_V_per_m2": 21.7, "asymmetry": 0.11}}}, "structure": {"cell": {"a": 10.31, "b": 9.492, "c": 5.467, "beta": 117.95}, "sites": [["Ca", "4g", 0, 0.2095, 0], ["Au", "2c", 0, 0, 0.5], ["Au", "4i", 0.2524, 0, 0.0276], ["Au", "8j", 0.1646, 0.2452, 0.6579], ["Sn", "4i", 0.3441, 0, 0.5973]], "relaxed_in": "r²SCAN", "starting_structure": "a calculated one from the Alexandria database"}, "ground_state": {"method": "r²SCAN", "program": "dft", "energy_above_hull_meV_per_atom": 44, "magnetic_order": "none"}, "notes_on_the_results": {"notes": ["By Löwdin's projections in the DFT code, Au1's d orbitals hold 9.72 electrons, and dxy + dx²−y² − (dxz + dyz)/2 − dz² is −0.04, with z along the axis of Vzz; Au2's d orbitals hold 9.70 electrons, and dxy + dx²−y² − (dxz + dyz)/2 − dz² is −0.02, with z along the axis of Vzz; Au3's d orbitals hold 9.70 electrons, and dxy + dx²−y² − (dxz + dyz)/2 − dz² is +0.03, with z along the axis of Vzz. These counts move charge from anions to cations, so they compare only between sites with like neighbours, and to about 0.03 electron. A positive imbalance makes Vzz more positive, but uneven p orbitals, which aren't counted, often outweigh it.", "The gradient at Au1, Au2 and Au3 is less sure than the known error says. Those of linear gold(I) were 11 to 38% too small, and those of square-planar gold(III) up to 1.9 mm/s off, most of all where the measured one is near zero.", "At Ca and Sn, a coarser mesh of k-points may change the gradient by up to a quarter, or by 0.04 × 10²¹ V/m² where it is small."]}, "run_times": {"this_property": ["r²SCAN single point with electric field gradients (11 atoms, 847 k-points): 98 s on 16 vCPUs (Intel Xeon).", "r²SCAN single point with electric field gradients on a coarser k-mesh as a check (11 atoms, 441 k-points): 87 s on 4 vCPUs (Intel Xeon).", "r²SCAN single point (11 atoms, 441 k-points): 24 s on 16 vCPUs (AMD EPYC).", "Together these used 38 vCPU-minutes."]}}